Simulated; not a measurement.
{"fragment": "Al(C2H5)3", "formula": "AlC6H15", "covered_by": "Cl*, 8 in the cell, or 6.9 a nm²", "face": "Al₃Sc(111)", "about": "Part of a network of reactions for the thermal atomic layer deposition of Al3Sc on itself. The slab was cut from the crystal at rev-vdW-DF2's lattice (a = 4.094 Å), and is 7.3 Å thick, with its lowest 50% of atoms held and Al and Sc outermost. In rev-vdW-DF2 it had the lowest surface energy of 9 endings of 5 low-index faces that aren't polar, each in its smallest cell, at chemical potentials midway between those of the film's equilibria with its two neighbouring solids. In rev-vdW-DF2's tests of this slab with Cl, CO and an adatom, a finer k-mesh than the energies' moved an energy of adsorption by up to 0.03 eV (2.3%), a wider cell (where the site was the same) by 0.04 eV (2.8%), and more held layers by 0.11 eV (7.6%), where the percentages are of those energies' mean size.", "method": "Plane-wave PAW DFT in our DFT code. rev-vdW-DF2 made the structures and vibrations, from starts that learned potentials proposed, and r²SCAN+rVV10, optB88-vdW and RPBE are single points on those structures. optB88-vdW is close kin to rev-vdW-DF2, so their agreement shows little. RPBE has no dispersion, so it binds large fragments too weakly, to the slab and to each other. A star marks what is adsorbed. Energies are electronic, with no zero-point energy unless they say so. PET-MAD ran with D3 dispersion. The slab is Al48Sc16, with its lowest 32 atoms held, in a cell of 1.16 nm² by 27.5 Å, with a dipole correction. Its k-mesh is 2×2 shifted for structures and 3×3 shifted for energies, which are extrapolated from a Gaussian smearing of 0.2 eV. Each energy had a search for lower electronic states. rev-vdW-DF2's also tested for a magnet, and the other methods have spin only where it found one. In a bond or a structure the slab's atoms are marked (s) and the layer's (l), and z is from the slab's highest atom under the layer alone. Atoms count as bonded within 1.22 times the sum of their covalent radii plus 0.1 Å, and hollows of different stacking aren't told apart. Wavenumbers are with the slab held still, so by the reduced mass the stretch of a bond to one of its atoms is too low, by up to about half where that atom is much the lighter. The layer is held still too, so the stretch of a heavy atom's bond to one of its light atoms can be several times too low. The layer's copies are spectators, and whatever the equation names is added to them. Every structure has that same count, which stay whole on the slab but are arranged anew, and its energy is taken against the layer alone, as its own search arranged it, which needn't be the lowest way. What is added can squeeze the spectators into the rest of a small cell, which can cost more than on a wide face at this coverage. Only a metal atom that is added, bare or in a complex, may bond to spectators, and not if one of its ligands is their like. Any other bond to one counts as another species, and so as another step. Whether such a layer would form, or last at a process's temperature, isn't tested here.", "the_layer_alone_in_rev-vdW-DF2": {"copies_by_their_bonds": {"Cl to 1 Al and 1 Sc": 4, "Cl to 2 Al and 1 Sc": 4}}, "known_errors": ["Against 9 binding energies of H, O and small molecules on Ru, Rh and Ir, derived from measurements, the mean absolute error was 0.33 eV (29% of the mean size) in rev-vdW-DF2, 0.49 (43%) in r²SCAN+rVV10, 0.33 (29%) in optB88-vdW and 0.29 (25%) in RPBE. In rev-vdW-DF2, all of them were too strong. RPBE's error is mostly that of NH₃ and two alkanes, which it binds too weakly or not at all. In rev-vdW-DF2, 7 differences between them of over 0.2 eV (0.61 on average) were 25% off, and 100% had the right sign. So rev-vdW-DF2 missed our pass mark (0.2 eV and 25%, with differences under 50% off and 85% right in sign). Trends between faces are barely tested. No measured case had a halogen, a precursor or a large ligand, or was on Mo or a compound.", "In all 26 whole reactions that were checked against tabulated enthalpies (of metal halides, carbonyls and RuO₄), all four methods put the way from the gaseous precursor to the film too far uphill, by a mean 1.6 to 1.9 eV a molecule (47% to 57% of the mean size). Their spread doesn't show this error, and how it's shared among the steps is unknown.", "That check is of clean faces. Among spectators only two values were checked, water's binding among O on Ru and CO's barrier to burning among O on Rh (with 0.44 of a layer, against the measured 0.5), and the mean absolute error was 0.18 eV (20% of the mean size) in rev-vdW-DF2, 0.33 (37%) in r²SCAN+rVV10, 0.18 (21%) in optB88-vdW and 0.27 (30%) in RPBE. These are too few for a pass.", "A lower arrangement may exist. A fragment that is no step's reactant has seldom had such a start.", "Of 161 random states and tops on covered faces, a search twice as long from another seed found one lower by over 0.1 eV for 29 (18%), by 1.12 eV at most, and only a higher one for 25. It found one for 1 of the 2 that had none.", "In 14 random cases with no spin in the narrower cells, VASP's r²SCAN+rVV10 gave the saddles' heights over their two ends within 0.008 eV of this program's on average (1.0% of their mean size), and 0.04 eV at worst."], "search": "The learned potential PET-MAD relaxed 56 starts, and then 32 changes to the lowest. The starts brought the free molecule down onto the layer or into a hole in it, or took its poses from the clean face, so a lower form may lie behind a barrier. Some were set aside, as a spectator rose out of contact with the slab (2 starts). Another learned potential relaxed the lowest again. DFT relaxed 3 of the proposed structures.", "reaction": "Al(C2H5)3(g) → Al(C2H5)3*", "its_energy_eV": {"covered": {"rev-vdW-DF2": -0.77, "r²SCAN+rVV10": -0.83, "optB88-vdW": -0.99, "RPBE": 0.35, "range": "1.34 eV, 182% of their mean size (0.22 eV without RPBE)", "signs": "differ, but only by RPBE's"}, "clean": {"rev-vdW-DF2": -1.43, "r²SCAN+rVV10": -1.47, "optB88-vdW": -1.49, "RPBE": -0.05}}, "rise_from_the_clean_face_eV": {"rev-vdW-DF2": 0.65, "r²SCAN+rVV10": 0.64, "optB88-vdW": 0.5, "RPBE": 0.4, "range": "0.25 eV, 46% of their mean size (0.15 eV without RPBE)", "signs": "agree"}, "in_rev-vdW-DF2": {"bonded": "it lies clear of the slab; Al to a spectator's Cl", "bonded_on_the_clean_face": "Al to 2 Al and 1 Sc; C to 1 Sc; H to 1 Sc", "bonds_to_the_slab_Å": "none, and the nearest contact is 3.28 Å", "own_bonds_Å": {"Al1–C2": 1.99, "C2–C5": 1.53, "Al1–C9": 1.99, "C9–C12": 1.53, "Al1–C16": 2.0, "C16–C19": 1.53}, "bader_charge_e": 0.09, "bader_charges_e": {"Al1": 2.25, "C2": -0.62, "C5": 0.04, "C9": -0.63, "C12": 0.04, "C16": -0.63, "C19": 0.03}, "work_function_eV": {"the_layer_alone": 4.94, "with_it": 5.34}, "wavenumbers_cm-1": "32 47 52 60 72 81 98 107 111 123 128 154 193 235 237 245 266 305 474 541 556 571 602 612 885 886 902 908 926 934 969 982 992 1113 1120 1141 1210 1212 1217 1349 1356 1359 1389 1392 1394 1436 1438 1439 1449 1450 1453 2886 2891 2892 2894 2907 2910 2925 2926 2932 2937 2953 2961 2976 2982 2986", "to_the_nearest_spectators_Å": ["Al1–Cl(l) 2.50", "H17–Cl(l) 2.96", "H4–Cl(l) 2.97"], "structure_Å": "Al1 0.00 0.00 4.78; C2 1.94 -0.42 4.91; H3 2.13 -0.69 5.97; H4 2.15 -1.35 4.34; C5 2.90 0.69 4.48; H6 3.96 0.43 4.64; H7 2.71 1.63 5.03; H8 2.78 0.93 3.41; C9 -0.57 1.78 5.46; H10 -0.25 1.84 6.52; H11 0.02 2.55 4.94; C12 -2.07 2.10 5.35; H13 -2.68 1.40 5.95; H14 -2.43 2.03 4.31; H15 -2.31 3.12 5.71; C16 -1.29 -1.53 4.76; H17 -0.75 -2.40 4.35; H18 -1.49 -1.78 5.82; C19 -2.62 -1.34 4.03; H20 -3.26 -2.24 4.06; H21 -2.47 -1.10 2.96; H22 -3.21 -0.51 4.45; Cl(l) -0.07 0.61 2.35; Cl(l) -1.30 -3.79 1.79; Cl(l) 1.95 -3.15 1.99"}, "notes": ["Al(C2H5)3* is bound differently on the clean face (Al to 2 Al and 1 Sc; C to 1 Sc; H to 1 Sc), so the two faces' values are of unlike states."], "run_times": ["a search for a fragment's layers with the learned potential PET-MAD (80 atoms): 886 s on 16 vCPUs (AMD EPYC).", "anneals by molecular dynamics, and relaxations with a learned potential, and not DFT (72 atoms): 83 s on one shared H100.", "relaxations with a learned potential, and not DFT, 2 runs (72 to 94 atoms): 1 to 2 s each on one shared H100.", "rev-vdW-DF2 relaxation of a slab in our DFT code, 8 runs (72 to 94 atoms): 48 to 321 s each on 16 vCPUs (AMD EPYC, Intel Xeon).", "rev-vdW-DF2 single point on a slab in our DFT code, with a search for lower electronic states, 4 runs (72 to 94 atoms): 20 to 303 s each on 16 vCPUs (AMD EPYC).", "a search for a fragment's poses with the learned potential PET-MAD (86 atoms): 1,544 s on 16 vCPUs (AMD EPYC).", "a search for a fragment's poses among spectators with the learned potential PET-MAD (94 atoms): 789 s on 16 vCPUs (Intel Xeon).", "r²SCAN+rVV10 single point on a slab in our DFT code, with a search for lower electronic states, 2 runs (72 to 94 atoms): 118 to 186 s each on 16 vCPUs (AMD EPYC, Intel Xeon).", "optB88-vdW single point on a slab in our DFT code, with a search for lower electronic states, 2 runs (72 to 94 atoms): 49 to 77 s each on 16 vCPUs (Intel Xeon).", "RPBE single point on a slab in our DFT code, with a search for lower electronic states, 2 runs (72 to 94 atoms): 25 to 42 s each on 16 vCPUs (AMD EPYC).", "rev-vdW-DF2 force constants of an adsorbate by finite differences in our DFT code, 4 runs (94 atoms): 430 to 1,025 s each on 16 vCPUs (Intel Xeon)."]}